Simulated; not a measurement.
{"title": "Self-diffusion of Cu in Cu, by vacancies", "series": ["Guests in Cu, on the host's site"], "method": "Plane-wave PAW DFT in our DFT code, in a neutral periodic cell of the ideal crystal, of fixed size, at 0 K, with no zero-point energy or spin–orbit coupling. The learned potential PET-MAD-S 1.6 proposed starting structures, and gives none of the values. r²SCAN relaxed them with quicker settings: a 2×2×2 k-mesh, a smearing of 0.2 eV, coarser grids, larger cores for a host's late metals, and plane waves that fade out around 390 eV. r²SCAN's energies are single points at those structures, on a 6×6×6 mesh (interpolated from a coarser one) with that cutoff at 450 eV and a search for lower electronic and magnetic states, and are extrapolated from a smearing of 0.1 eV to none. PBEsol, RPBE and optB86b-vdW gave single points on the coarse mesh, with spin only where r²SCAN has moments and with those structures stretched to each one's own lattice, and take r²SCAN's correction for the mesh.", "search": "The potential found 3 forms and tried 26 paths between them. r²SCAN then made 4 relaxations, screened the saddles that could matter by single points, and made 2 climbing-image elastic bands, from bent starts. No saddle's vibrations were calculated. The search allows one vacancy, within 4.6 Å of the guest, and at most one host atom on a wrong site, so it leaves out clusters of vacancies. This is diffusion through the perfect lattice, while in a real film grain boundaries are often much faster.", "definitions": "The guest is one marked atom of the host's. The migration barrier is the highest saddle of the lowest path found on which the guest can travel without end, over the defect's lowest form. The activation energy also has the cost of making the vacancy. A removed host atom joins the host. A relaxation volume is by how much the defect would swell a free crystal, and directions are on the conventional cell's three axes.", "known_errors": "Against measurements, the main method's activation energies were 7% off on average (0.23 eV, and at worst 32% too low, for Pt in Pt) for self-diffusion in 9 metals, and 6% off on average (0.22 eV, and at worst 17% too high, for Al in Zr) for 14 solutes in Ni, W, Ti and Zr. Differences between guests in one host were off by 0.28 eV, which is 74% of their mean size, and 10 of the 11 over 0.3 eV had the right sign. That misses our mark for the differences. The barrier wasn't checked apart from the other terms. In tests, a final mesh 1.6 times as dense moved 9 barriers by 0.01 eV on average (0.4% of their size, and 0.03 eV at most), and 21 vacancies' formation energies by 0.03 eV on average (1.4% of their size, and 0.13 eV at most). Cells of twice the size moved 14 barriers by 0.09 eV on average (3.0% of their size, and 0.39 eV at most), and 12 vacancies' formation energies by 0.07 eV on average (2.3% of their size, and 0.29 eV at most). VASP in our DFT code's place moved 7 barriers by 0.01 eV on average (0.3% of their size, and 0.02 eV at most), and 4 vacancies' formation energies by 0.01 eV on average (0.3% of their size, and 0.02 eV at most). The search can miss a lower path or form. Of 53 routes that a test searched again, twice as hard and with other potentials, 4 ended with a saddle or a resting form over 0.1 eV lower, and 2 with one that much higher, by up to 23% of the barrier. ", "host": {"name": "Cu", "structure": "face-centred cubic", "space_group": "Fm-3m (225)", "r²SCAN lattice constants, Å": [3.576, 3.576, 3.576], "r²SCAN bulk modulus, GPa": 162, "supercell": "108 sites, at least 10.73 Å from their images"}, "values": {"migration barrier, eV": {"r²SCAN": 0.81, "PBEsol": 0.82, "RPBE": 0.67, "optB86b-vdW": 0.73}, "vacancy's formation energy, eV": {"r²SCAN": 1.16, "PBEsol": 1.25, "RPBE": 0.96, "optB86b-vdW": 1.14}, "activation energy with equilibrium vacancies, eV": {"r²SCAN": 1.97, "PBEsol": 2.07, "RPBE": 1.64, "optB86b-vdW": 1.87}, "directions": "That barrier is for travel in all three dimensions.", "agreement": "r²SCAN, PBEsol, RPBE and optB86b-vdW put the migration barrier from 0.67 to 0.82 eV, a spread of 19% of r²SCAN's value."}, "rates": {"about": "Each is log₁₀ of a rate in s⁻¹, as ν exp(−E/kT) with that functional's energy. ν is 3.2 THz, the frequency in a sine-shaped well of the limiting hop's r²SCAN height, length and mass. That leaves out the entropy and the number of equivalent hops, which can add two or more decades, and an error of 0.1 eV is 0.75 decades at 400 °C.", "one vacancy's passages over the highest saddle": {"100 °C": {"r²SCAN": 1.6, "PBEsol": 1.4, "RPBE": 3.4, "optB86b-vdW": 2.6}, "400 °C": {"r²SCAN": 6.5, "PBEsol": 6.3, "RPBE": 7.5, "optB86b-vdW": 7.0}, "800 °C": {"r²SCAN": 8.7, "PBEsol": 8.6, "RPBE": 9.3, "optB86b-vdW": 9.1}}, "one guest atom's, with equilibrium vacancies": {"100 °C": {"r²SCAN": -14.0, "PBEsol": -15.5, "RPBE": -9.6, "optB86b-vdW": -12.8}, "400 °C": {"r²SCAN": -2.2, "PBEsol": -3.0, "RPBE": 0.3, "optB86b-vdW": -1.5}, "800 °C": {"r²SCAN": 3.3, "PBEsol": 2.8, "RPBE": 4.8, "optB86b-vdW": 3.7}}}, "the lowest form, in r²SCAN": {"form": "The guest is on a site of Cu, 0.01 Å from its centre. Empty site: Cu (3.6 Å from the guest).", "guest's nearest atoms' distances, Å": {"Cu": [2.52, 2.52, 2.52, 2.52, 2.52, 2.52, 2.52, 2.52, 2.53, 2.53, 2.53, 2.53]}, "guest's Bader charge, e": -0.01, "guest's Bader volume, Å³": 11.5, "guest's moment, μB": 0.0, "relaxation volume, Å³": -3.7, "atoms around the guest (x y z from it, Å)": "Cu -1.78 1.78 0.00; Cu -1.78 -1.78 0.00; Cu 1.78 1.78 0.00; Cu 1.78 -1.78 0.00; Cu 0.00 1.77 1.80; Cu -1.77 0.00 1.80; Cu 0.00 -1.77 1.80; Cu 1.77 0.00 1.80; Cu 0.00 1.78 -1.80; Cu -1.78 0.00 -1.80; Cu 0.00 -1.79 -1.80; Cu 1.79 0.00 -1.80"}, "the highest saddle, in r²SCAN": {"on a hop in which": "the guest moves 2.48 Å", "guest's nearest atoms' distances, Å": {"Cu": [2.33, 2.33, 2.34, 2.34, 2.71, 2.71, 2.75, 2.75]}, "guest's Bader charge, e": 0.09, "guest's Bader volume, Å³": 13.4, "guest's moment, μB": 0.0, "relaxation volume, Å³": -2.0, "atoms around the guest (x y z from it, Å)": "Cu -0.91 -1.94 0.91; Cu -0.91 1.94 0.91; Cu 0.94 1.93 -0.94; Cu 0.94 -1.93 -0.94; Cu -0.84 0.00 2.58; Cu -2.58 0.00 0.84; Cu 0.86 0.00 -2.61; Cu 2.61 0.00 -0.86; Cu 0.90 1.78 2.63; Cu -2.63 1.78 -0.90; Cu 0.90 -1.78 2.63; Cu -2.63 -1.78 -0.90; Cu 2.66 1.78 0.87; Cu -0.87 1.78 -2.66; Cu 2.66 -1.78 0.87; Cu -0.87 -1.78 -2.66"}, "path": {"about": "Energies here are r²SCAN's with the quicker settings, over form A, which is the lowest with the final ones. These hops can be repeated without end, and each round advances the guest by 1.26 Å along [1 -1 0] on average.", "forms": {"A": {"energy, eV": 0.0, "form": "The guest is on a site of Cu, 0.01 Å from its centre. Empty site: Cu (3.6 Å from the guest)."}, "B": {"energy, eV": 0.0, "form": "The guest is on a site of Cu, 0.01 Å from its centre. Empty site: Cu (4.4 Å from the guest)."}, "C": {"energy, eV": 0.0, "form": "The guest is on a site of Cu, 0.02 Å from its centre. Empty site: Cu (2.5 Å from the guest)."}}, "hops": [{"from": "B", "to": "C", "in which": "an atom of Cu moves 2.48 Å", "top, eV": 0.82}, {"from": "C", "to": "C", "in which": "the guest moves 2.48 Å", "top, eV": 0.82}, {"from": "C", "to": "B", "in which": "an atom of Cu moves 2.48 Å", "top, eV": 0.82}]}, "run_times": ["r²SCAN relaxation of the perfect supercell, in our DFT code (108 atoms): 44 s on 16 vCPUs (AMD EPYC).", "r²SCAN single points at the full cutoff, on the fine mesh with a search for lower electronic states, and on the coarse mesh, in our DFT code, 3 runs (107 to 108 atoms): 1,028 to 1,082 s each on 16 vCPUs (AMD EPYC).", "single points in PBEsol, RPBE, optB86b-vdW, in our DFT code, 3 runs (107 to 108 atoms): 155 to 460 s each on 8 vCPUs (AMD EPYC).", "relaxations of a reference crystal or molecule in each functional, in our DFT code, 2 runs (1 atoms): 7 to 11 s each on 8 vCPUs (AMD EPYC).", "a search for forms and paths with the learned potential PET-MAD-S 1.6, which only proposes structures (107 atoms): 458 s on 8 vCPUs (AMD EPYC).", "a stretch of the search for the lowest path, which is many r²SCAN relaxations and elastic bands, in our DFT code (107 atoms): 405 s on 16 vCPUs (AMD EPYC).", "r²SCAN single points at the full cutoff, on the fine mesh with a search for lower electronic states, and on the coarse mesh, in our DFT code, 2 runs (107 atoms): 514 to 678 s each on 32 vCPUs (AMD EPYC).", "a search for single sites' forms with the learned potential PET-MAD-S 1.6, which only proposes structures (107 atoms): 131 s on 4 vCPUs (AMD EPYC).", "r²SCAN relaxations of one site, in our DFT code (107 atoms): 48 s on 8 vCPUs (AMD EPYC)."]}